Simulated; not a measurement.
{"what": "Modifying a surface, as before an etch: added HCl, on bare Cu₂O(111)", "coverage": "12 HCl molecules in the cell, which is 9.7 per nm², or 3 for each (1×1) cell of the unreconstructed face", "series": "The coverage changes, through 1, 3, 6, 9, 12 and 18 in the cell.", "method": "Plane-wave PAW DFT in our DFT code, with a smooth cutoff centred on 570 eV, a Γ-centred 2×2 mesh, a dipole correction, and Gaussian smearing of 0.02 eV, extrapolated to zero. Slabs and gases were relaxed in r²SCAN+rVV10. RPBE, rev-vdW-DF2 and HSE06 are single points on the r²SCAN+rVV10 structures and lattice, and of those only rev-vdW-DF2 has dispersion. The cell keeps the untreated lattice, so a modified layer can be strained. Energies have no zero-point, thermal or spin–orbit terms, and none is a barrier. Each slab's energy had a search for lower electronic states, spin-polarised ones included (a lighter one in HSE06). Each gas is the lowest of a few shapes, in each functional's own lowest spin, which needn't be the measured ground state.", "starting_surface": "Cu₆₄O₃₂, over 124.0 Å². The slab was cut from the bulk crystal, with 4 trilayers, of which the lowest 2 are held. Its back is bare and relaxed. This is the stoichiometric face, whose singly bonded Cu have sunk sideways, 1.6 Å from their sites, and move easily. A face without them may be more stable, and wasn't tried.", "search": "Basin hopping with short anneals, on the learned potentials PET-MAD-XS and PET-MAD-S (1.6), which have no spin, tried 16,051 structures, with the added atoms on the surface, in its bonds and beneath it. From the lowest, 400 more were tried on another learned potential. The lowest structures at a neighbouring coverage (after a further search) and with other added elements were also tried here, first on a learned potential. The surface's own atoms could move, but none was added or lost. A structure didn't count if a molecule had come off (but for a hydride that hydrogen bonds hold), if two like added atoms had bonded, if one lay among the held atoms, or if it stood over 6 Å above the starting top. DFT calculated 20 of them and relaxed 12, with PET-MAD-S choosing the optimiser's steps. The lowest in this cell needn't be the real surface's form, nor one that it can reach.", "known_errors": "This surface's values haven't been checked against measurements. On elemental metals, r²SCAN+rVV10 overbound 14 measured adatoms by a mean 12% of their bonds (0.41 eV), and RPBE erred by 5%. Against nine measured enthalpies of reactions among main-group gases, the bare electronic energies were off by a mean 2% (0.16 eV) in r²SCAN+rVV10, 8% in RPBE, 5% in rev-vdW-DF2 and 2% in HSE06. Against four of tungsten's fluorides, which also lack spin–orbit coupling, r²SCAN+rVV10 overbound by a mean 7% (0.9 eV). Removal energies haven't been checked against measurements, and aren't etch rates. They can jump by several eV between coverages, with how well the hole heals. Of about 1,600 whose remaining atoms another calculation also reached, a fifth were over 10% lower with the rest in its lowest known form. RPBE's removal energies can be far below the others'. In one test each on Si, TiN and HfO₂, relaxing the slabs in RPBE at its own volume raised them by 1, 5 and 19% (up to 0.65 eV), which closed under a fifth of that difference. A second search, twice as hard and from another seed, ended over 0.05 eV a cell above or below the first in 3 of 78 plain overlayers, and in 33 of 76 rebuilt layers. Those 33 differed by a median 3% of the mean reaction energy (0.04 eV), and four by over 10%. On the same structures and one k-point, VASP differed from our DFT code by a mean 0.7% in both 173 reaction energies (0.01 eV) and 100 removal energies (0.03 eV). Lower structures can still have been missed. A rebuilt layer's shift of levels depends on the structure that its search ended in, which all the methods share. In 76 such layers a second search moved it by a mean 22% (0.24 eV) in r²SCAN+rVV10, and by up to 2 eV, with a change of sign. It moved 78 plain overlayers' shifts by a mean 4%, and seven of those by 0.05 to 0.5 eV. ", "lowest_structure_in_r²SCAN+rVV10": "Back bonds broken in the cell: 30. Added atoms that lie beneath a neighbour, other than H on N, O or a halogen: 5. Atoms other than H, N, O, S and halogens that lie over 1.2 Å from the starting places that they best match: 10 Cu (up to 4.9 Å; 8 lifted by over 1.5 Å, and at most 4.5). With so many moved, another matching of the atoms could give far fewer broken and new bonds. Still whole: 0 of the 12 HCl. New bonds among the surface's own atoms: 8 Cu–Cu and 2 Cu–O. These changes count from a shifted, turned or mirrored copy of the starting surface, which is nearer to this structure. Formed, and still on the surface: 4 H₂O (4 bonded to an atom of the surface).", "reaction_energies_eV (negative is downhill)": [{"reaction": "HCl(g) → HCl(surface, split or whole)", "mean_from_the_starting_surface": {"r²SCAN+rVV10": -1.42, "RPBE": -0.92, "rev-vdW-DF2": -1.28, "HSE06": -1.39}, "methods_on_its_sign": "they agree", "mean_from_9_to_12_in_the_cell": {"r²SCAN+rVV10": -0.97, "RPBE": -0.79, "rev-vdW-DF2": -0.96, "HSE06": -1.15}}], "taking_off_an_atom": {"about": "The energy to take one atom of the surface into the gas, alone or with ligands from within 5 Å. PET-MAD-S ranked up to 12 unlike atoms that have enough within that reach, mostly with only their own and the nearest others, and DFT relaxed what the easiest of those left behind. That had no further search, so each value is an upper bound on its reaction's energy in this cell. A lone atom was taken from a modified site. Bonds and moves are net changes, since a like atom can drop into the hole. Only these products were tried.", "from_this_surface": [{"leaves_as": "CuCl(g)", "its_unpaired_electrons_in_r²SCAN+rVV10": 0, "energy_eV": {"r²SCAN+rVV10": 2.72, "RPBE": 1.68, "rev-vdW-DF2": 2.31, "HSE06": 2.08}, "methods_on_the_sign": "they agree", "bonds_cut": {"Cu–O": 1, "Cu–Cu": 1, "Cu–Cl": 2}, "net_bonds_gained_by_the_rest": {"Cu–Cl": -1}, "its_ligands": "It had 1 of its 1 ligand already.", "atoms_tried": 8, "largest_move_of_the_rest_Å": 2.92}, {"leaves_as": "H₂O(g)", "its_unpaired_electrons_in_r²SCAN+rVV10": 0, "energy_eV": {"r²SCAN+rVV10": 0.85, "RPBE": 0.21, "rev-vdW-DF2": 0.73, "HSE06": 0.57}, "methods_on_the_sign": "they agree", "bonds_cut": {"Cu–O": 1}, "its_ligands": "It had 2 of its 2 ligands already.", "atoms_tried": 2, "largest_move_of_the_rest_Å": 0.61}]}, "the_modified_layer": {"about": "All in r²SCAN+rVV10, as means over each group. For the surface's own atoms, two numbers are the values before and after the modification. Bonds are judged by distance. A back bond joins two of the starting surface's atoms, other than H and terminal groups, and counts as broken once it's 25% longer or another atom has gone into it. ICOHP (more negative for a stronger covalent bond, and not a bond energy) and the bond order ICOBI come from our DFT code's own, still provisional projection, and compare only between bonds of the same elements. Bader's charges are left out where their basins are in doubt. Löwdin's depend on the projection, and show only trends.", "added_atoms": [{"atoms": "5 Cl, bonded to 2 Cu", "height_over_those_Å": 1.06, "Bader_charge_e": -0.57, "Löwdin_charge_e": -0.47, "Cl–Cu": {"length_Å": 2.201, "range_Å": [2.11, 2.35], "ICOHP_eV": -2.17, "ICOBI": 0.33}}, {"atoms": "3 Cl, bonded to 3 Cu, with at least one of those over 0.6 Å above it", "height_over_those_Å": -0.64, "Bader_charge_e": -0.61, "Löwdin_charge_e": -0.46, "Cl–Cu": {"length_Å": 2.346, "range_Å": [2.12, 2.61], "ICOHP_eV": -1.5, "ICOBI": 0.22}}, {"atoms": "2 Cl, bonded to 3 Cu", "height_over_those_Å": 0.7, "Bader_charge_e": -0.62, "Löwdin_charge_e": -0.49, "Cl–Cu": {"length_Å": 2.335, "range_Å": [2.12, 2.51], "ICOHP_eV": -1.54, "ICOBI": 0.22}}, {"atoms": "1 Cl, bonded to 1 Cu, with at least one of those over 0.6 Å above it", "height_over_those_Å": -1.69, "Bader_charge_e": -0.69, "Löwdin_charge_e": -0.58, "Cl–Cu": {"length_Å": 2.303, "ICOHP_eV": -1.63, "ICOBI": 0.22}}, {"atoms": "1 Cl, bonded to 2 Cu, with at least one of those over 0.6 Å above it", "height_over_those_Å": -1.2, "Bader_charge_e": -0.66, "Löwdin_charge_e": -0.53, "Cl–Cu": {"length_Å": 2.33, "range_Å": [2.27, 2.39], "ICOHP_eV": -1.46, "ICOBI": 0.21}}, {"atoms": "12 H, bonded to 1 O", "height_over_those_Å": 0.64, "Bader_charge_e": 0.63, "Löwdin_charge_e": 0.4, "H–O": {"length_Å": 0.986, "range_Å": [0.97, 1.02], "ICOHP_eV": -8.94, "ICOBI": 0.72}}], "lowest_and_highest_added_atom_over_the_starting_top_Å": [-1.44, 4.1], "mean_distance_to_the_nearest_like_added_atom_Å": {"H": 1.89, "Cl": 3.56}, "the_surface's_atoms": [{"atoms": "4 Cu, bonded to 1 Cl of the added atoms", "rise_Å": 0.15, "Bader_charge_e": [0.48, 0.52], "change_of_Löwdin_charge_e": 0.0, "back_bonds_an_atom": {"before": 4.5, "kept": 3.5, "broken": 1.0, "new": {"Cu": 1.5}}, "kept_back_bonds": {"to": "Cu, O", "length_Å": [2.384, 2.563], "ICOHP_eV": [-1.34, -1.09], "ICOBI": [0.209, 0.145]}}, {"atoms": "2 lifted Cu, bonded to 2 Cl of the added atoms", "rise_Å": 4.36, "Bader_charge_e": [0.49, 0.54], "change_of_Löwdin_charge_e": 0.0, "back_bonds_an_atom": {"before": 4.5, "kept": 0.5, "broken": 4.0, "new": {"Cu": 1.0}}, "kept_back_bonds": {"to": "Cu", "length_Å": [2.374, 2.526], "ICOHP_eV": [-1.34, -0.7], "ICOBI": [0.262, 0.133]}}, {"atoms": "4 lifted Cu, bonded to 3 Cl of the added atoms", "rise_Å": 2.67, "Bader_charge_e": [0.56, 0.6], "change_of_Löwdin_charge_e": 0.01, "back_bonds_an_atom": {"before": 4.2, "kept": 0.8, "broken": 3.5, "new": {"Cu": 0.5, "O": 0.5}}, "kept_back_bonds": {"to": "Cu", "length_Å": [2.58, 2.578], "ICOHP_eV": [-0.96, -0.66], "ICOBI": [0.186, 0.12]}}, {"atoms": "2 lifted Cu, bonded to 4 Cl of the added atoms", "rise_Å": 1.77, "Bader_charge_e": [0.63, 0.6], "change_of_Löwdin_charge_e": -0.03, "back_bonds_an_atom": {"before": 4.0, "kept": 0.5, "broken": 3.5, "new": {"Cu": 0.5}}, "kept_back_bonds": {"to": "Cu", "length_Å": [2.697, 2.643], "ICOHP_eV": [-0.76, -0.65], "ICOBI": [0.146, 0.125]}}, {"atoms": "4 O, bonded to 1 H of the added atoms", "rise_Å": -0.19, "Bader_charge_e": [-1.11, -1.21], "change_of_Löwdin_charge_e": 0.16, "back_bonds_an_atom": {"before": 3.5, "kept": 2.5, "broken": 1.0}, "kept_back_bonds": {"to": "Cu", "length_Å": [1.837, 1.883], "ICOHP_eV": [-2.93, -2.52], "ICOBI": [0.371, 0.304]}}, {"atoms": "2 O, bonded to 2 H of the added atoms", "rise_Å": -0.04, "Bader_charge_e": [-1.14, -1.26], "change_of_Löwdin_charge_e": 0.29, "back_bonds_an_atom": {"before": 4.0, "kept": 1.0, "broken": 3.0}, "kept_back_bonds": {"to": "Cu", "length_Å": [1.869, 1.846], "ICOHP_eV": [-2.62, -2.78], "ICOBI": [0.326, 0.318]}}, {"atoms": "2 lifted O, bonded to 2 H of the added atoms", "rise_Å": 2.37, "Bader_charge_e": [-1.08, -1.2], "change_of_Löwdin_charge_e": 0.3, "back_bonds_an_atom": {"before": 3.0, "kept": 0.0, "broken": 3.0, "new": {"Cu": 1.0}}}], "broken_back_bonds_in_the_cell": 30}, "levels_eV": {"about": "The edges are the highest filled and lowest empty levels on the mesh, from the vacuum over the top face. The whole slab's are often states of its untreated back, so the upper half's take only levels with a third or more of their weight above about the starting slab's middle, and can jump by 1 eV or more as a level crosses that share. They are a thin slab's, which may be surface states, and aren't the bulk's ionisation energy or electron affinity.", "edges": {"r²SCAN+rVV10": {"before": {"whole_slab": [-5.18, -4.31], "upper_half": [-5.18, -4.31]}, "after": {"whole_slab": [-5.28, -4.66], "upper_half": [-5.28, -4.06]}}, "HSE06": {"before": {"whole_slab": [-5.82, -3.77], "upper_half": [-5.82, -3.77]}, "after": {"whole_slab": [-6.27, -4.39], "upper_half": [-6.27, -3.75]}}}, "rise_of_the_vacuum_level_over_the_held_atoms'_potential": {"r²SCAN+rVV10": 0.43, "RPBE": 0.5, "rev-vdW-DF2": 0.4, "HSE06": 0.71}}, "other_structures": {"others_that_r²SCAN+rVV10_relaxed_to_within_0.01_to_0.2_eV_a_cell": 3}, "structure": {"about": "Relaxed in r²SCAN+rVV10, in Cartesian Å, and without its 48 deepest atoms.", "cell": [[11.965, 0.0, 0.0], [-5.982, 10.362, 0.0], [0.0, 0.0, 28.0]], "added": ["Cl 8.72 5.34 14.67", "Cl 5.70 0.02 14.41", "Cl 0.30 3.14 13.84", "Cl 3.42 8.52 13.53", "H -3.36 8.68 13.46", "H 6.95 3.98 13.36", "H 5.44 3.66 13.36", "H -1.86 9.01 13.30", "Cl 8.97 1.75 12.31", "Cl 0.12 6.99 12.28", "Cl 3.15 5.12 12.03", "Cl -5.70 10.28 12.01", "Cl 8.39 5.69 11.17", "H -2.85 8.78 11.16", "H 6.11 3.66 11.13", "Cl 5.31 0.70 11.02", "Cl 2.27 9.19 10.27", "H -0.32 7.32 10.20", "H 8.44 1.88 10.14", "Cl -0.64 4.09 10.11", "H -1.67 8.07 9.73", "H 7.30 2.94 9.71", "H 8.72 5.58 9.14", "H 5.70 0.42 9.13"], "others": ["Cu -1.53 4.17 14.20", "Cu 1.52 9.43 13.86", "O -2.57 8.44 12.95", "O 6.27 3.44 12.93", "Cu -2.03 6.28 12.89", "Cu 6.80 1.17 12.71", "Cu 0.03 4.75 12.33", "Cu 9.59 3.88 11.84", "Cu 4.07 9.94 11.66", "Cu 2.64 7.30 11.65", "O -2.94 8.83 10.18", "O 6.03 3.70 10.15", "Cu 0.00 0.13 9.92", "Cu 3.05 5.38 9.92", "Cu 4.10 8.22 9.72", "Cu 2.79 0.26 9.71", "Cu 4.36 2.95 9.70", "Cu -4.63 8.17 9.69", "Cu 5.77 5.48 9.67", "Cu 1.12 3.01 9.64", "O 2.71 2.10 9.50", "O 5.71 7.31 9.50", "O 8.17 2.50 9.43", "O -0.87 7.54 9.42", "O 8.72 5.58 8.14", "O 5.73 0.39 8.13", "O 11.66 0.42 8.12", "O 2.70 5.61 8.11", "Cu 2.77 2.10 7.67", "Cu 5.76 7.30 7.66", "Cu -0.44 7.39 7.64", "Cu 8.51 2.21 7.63", "Cu -4.76 9.91 7.48", "Cu 4.21 4.72 7.48", "Cu 2.77 7.31 7.41", "Cu -0.21 2.12 7.41", "Cu 4.24 9.87 7.41", "Cu 1.26 4.68 7.40", "Cu -3.32 7.32 7.40", "Cu 7.18 4.77 7.38", "Cu -1.80 9.94 7.38", "Cu 5.66 2.13 7.38", "Cu -1.75 4.73 7.37", "Cu 1.24 9.91 7.37", "O 2.73 9.03 6.74", "O -0.26 3.85 6.73", "O 5.70 3.86 6.73", "O -3.28 9.04 6.73"]}, "beyond_DFT": {"method": "The RPA is exact exchange and the random-phase approximation's correlation on PBEsol's orbitals, in our DFT code, as single points without spin on the r²SCAN+rVV10 structures, and rSE adds renormalised single excitations. The slabs have one shifted k-point, or 2×2 where that needed a large correction, and 10 Å or more of vacuum, and the response a cutoff of 200 eV, with our DFT code's own corrections for the mesh and that cutoff. A 2×2 mesh moved three such energies by at most 2%, and six with large corrections by 1 to 22% (about 0.02 eV at most). 400 eV moved three on Si(100) by about 1%. These values haven't been checked against measurements.", "k_mesh": "1×1", "reaction": "HCl(g) → HCl(surface, split or whole)", "mean_from_the_starting_surface_eV": {"RPA": -1.29, "RPA+rSE": -1.37}}, "run_times": ["r²SCAN+rVV10 relaxation of the starting surface in our DFT code, with other functionals' single points (96 atoms): 4,288 s on 16 vCPUs (Intel Xeon).", "r²SCAN+rVV10 relaxations of a gas in our DFT code, with other functionals' single points, 3 runs (2 to 3 atoms): 291 to 800 s each on 8 vCPUs (AMD EPYC).", "relaxations with the treatment undone, on the learned potential PET-MAD-S (1.6): 26 s on 16 vCPUs (Intel Xeon 6975P-C).", "HSE06 single points in our DFT code, from r²SCAN+rVV10's states (96 atoms): 1,711 s on 32 vCPUs (AMD EPYC).", "basin hopping on the learned potentials PET-MAD-XS and PET-MAD-S (1.6), 3 runs (120 atoms): 3,597 to 6,419 s each on 16 vCPUs (AMD EPYC).", "random changes to structures, with no calculation, 2 runs: 7 to 11 s each on 4 vCPUs (AMD EPYC, Intel Xeon).", "relaxations with a learned potential, and not DFT, 5 runs (120 atoms): 2 to 27 s each on one shared H100.", "r²SCAN+rVV10 relaxations of a coverage's candidates in our DFT code, with other functionals' single points (120 atoms): 6,963 s on 16 vCPUs (AMD EPYC).", "r²SCAN+rVV10 relaxations of the surfaces that products leave behind, in our DFT code, with other functionals' single points (117 atoms): 10,362 s on 16 vCPUs (Intel Xeon).", "HSE06 single points in our DFT code, from r²SCAN+rVV10's states (120 atoms): 167 s on one H100.", "the RPA on PBEsol's orbitals, in our DFT code, 3 runs (2 to 120 atoms): 12 to 76 s each on one H100."]}